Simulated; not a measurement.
{"formula": "BaMgGeSe4", "space_group": "P2_1/m", "property": "spin–orbit splittings at the band edges", "method": {"name": "r²SCAN with spin–orbit coupling", "program": "dft", "known_error": "In our tests on 11 semiconductors with no atom heavier than tellurium, r²SCAN's split-off energies were typically 5% under the measured ones (in Carrier and Wei, arXiv:cond-mat/0403409), while its gaps are usually too narrow, and its spin splittings have had only one test against measurement (Sakano et al., arXiv:1205.3005)."}, "notes": ["The bands, and so the gap, were made self-consistent with spin–orbit coupling, with no atom moved.", "The crystal has an inversion, which with time reversal keeps every level twofold, so no band's spins are split.", "Coordinates of k are in the reciprocal axes of the conventional cell.", "The remaining notes are on the crystal's structure and ground state.", "The gap in r²SCAN+rVV10 is typically 20 to 30% too narrow, by our tests."], "values": {"r²SCAN_gap_without_the_coupling_eV": 1.56, "r²SCAN_gap_with_the_coupling_eV": 1.54, "valence_top_at": "Γ", "conduction_bottom_at": "zone-boundary point k = (0.5, 0, 0)", "valence_spin_splitting_meV": 0, "valence_spin_splitting_coefficient_α_eV_Å": 0, "conduction_spin_splitting_meV": 0, "conduction_spin_splitting_coefficient_α_eV_Å": 0}, "structure": {"cell": {"a": 6.471, "b": 7.21, "c": 8.541, "beta": 105.18}, "sites": [["Ba", "2e", 0.227, 0.25, 0.0678], ["Mg", "2e", 0.2805, 0.25, 0.6219], ["Ge", "2e", 0.7981, 0.25, 0.6743], ["Se", "2e", 0.529, 0.25, 0.4316], ["Se", "2e", 0.6245, 0.25, 0.8869], ["Se", "4f", 0.039, -0.0003, 0.7205]], "relaxed_in": "r²SCAN+rVV10", "starting_structure": "a calculated one from the Alexandria database"}, "ground_state": {"method": "r²SCAN+rVV10", "program": "dft", "energy_above_hull_meV_per_atom": 94, "magnetic_order": "none"}, "notes_on_the_results": {"notes": ["Without the coupling, neither edge is a threefold level that lies clear of the other bands, so no split-off energy is given."]}, "run_times": {"this_property": ["r²SCAN single point (14 atoms, 24 k-points): 11 s on 4 vCPUs (AMD EPYC).", "r²SCAN single point (14 atoms, 120 k-points): 10 s on 16 vCPUs (AMD EPYC).", "r²SCAN single point with band energies, 2 runs (14 atoms, 24 k-points): 10 s (bands at 37 k-points) and 14 s (bands at 85 k-points) on 16 vCPUs (AMD EPYC).", "r²SCAN single point with band energies (14 atoms, 24 k-points, bands at 10 k-points): 17 s on 4 vCPUs (AMD EPYC).", "r²SCAN+SOC single point with band energies (14 atoms, 24 k-points, with a search for the band edges over many further k-points): 17 s on 16 vCPUs (AMD EPYC).", "Together these used 15 vCPU-minutes."]}}